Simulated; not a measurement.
{"material": "amorphous Ta₅₉Y₂₂La₁₉ oxide", "nominal_atomic_percent": {"La": 6.15, "O": 67.64, "Ta": 19.09, "Y": 7.12}, "how_its_cells_were_made": "The learned potential PET-MAD-S 1.6 cooled 6 melts of about 99 atoms (starting temperature 3900 to 4400 K) at 86 to 98 K/ps, with its pressure corrected to DFT's, to 45% of their starting temperature, and then to 300 K in a few ps. VASP, in r²SCAN+rVV10 without spin, then relaxed each glass's atoms and volume at 0 K. Springs kept the hot anions from pairing. So fast a quench leaves more disorder than a real glass has, and the composition may really crystallise or unmix.", "cell": "Number 1 of 6. One cell's values scatter about the glass's.", "atoms_in_the_cell": {"La": 6, "O": 67, "Ta": 19, "Y": 7}, "structure": {"method": "A learned potential's quench, last relaxed in r²SCAN+rVV10 by our DFT code.", "cubic_cell_side_angstrom": 11.21, "positions_angstrom": {"La": [[9.68, 6.2, 2.54], [7.37, 8.82, 0.97], [5.99, 8.84, 5.31], [7.78, 5.06, 9.7], [2.71, 10.64, 2.0], [2.54, 9.43, 9.49]], "O": [[0.34, 7.02, 10.58], [7.26, 2.92, 10.95], [11.04, 1.43, 4.51], [8.75, 9.36, 10.11], [1.6, 7.36, 8.01], [3.74, 1.48, 3.31], [10.47, 8.15, 3.96], [4.51, 4.54, 3.36], [5.44, 5.05, 9.43], [7.22, 6.98, 7.44], [2.01, 6.88, 5.15], [0.93, 3.88, 4.29], [6.12, 1.27, 4.55], [10.35, 3.01, 6.61], [4.1, 7.52, 8.58], [3.76, 8.21, 11.05], [9.6, 5.18, 4.83], [1.19, 1.58, 1.94], [8.49, 4.74, 7.35], [1.33, 9.03, 0.49], [3.64, 2.84, 0.47], [0.03, 9.27, 9.22], [6.5, 9.59, 8.26], [4.69, 10.45, 4.04], [5.45, 2.01, 9.03], [5.21, 7.41, 3.7], [9.89, 10.53, 5.73], [2.45, 0.29, 5.63], [4.89, 6.19, 1.02], [5.06, 11.0, 1.33], [8.1, 1.02, 7.97], [6.59, 7.43, 10.22], [6.83, 1.71, 1.93], [8.29, 7.8, 5.11], [3.96, 5.48, 6.73], [9.67, 3.37, 2.84], [7.09, 0.34, 10.26], [10.35, 1.0, 9.68], [4.11, 2.69, 5.78], [2.74, 8.4, 2.73], [9.39, 1.84, 0.63], [7.38, 6.87, 2.15], [0.15, 4.9, 8.67], [9.02, 3.09, 9.01], [2.98, 5.65, 10.36], [0.64, 2.92, 10.71], [0.48, 0.62, 7.23], [3.96, 8.55, 6.22], [1.74, 0.27, 10.85], [10.3, 6.98, 6.82], [0.76, 6.81, 2.61], [10.55, 10.67, 0.71], [1.09, 10.18, 3.69], [1.83, 4.66, 1.27], [0.72, 9.08, 5.88], [5.12, 0.13, 6.74], [8.9, 9.03, 7.4], [6.77, 5.54, 4.99], [7.25, 10.06, 3.04], [6.49, 3.23, 6.92], [8.35, 2.73, 5.13], [8.81, 4.77, 0.68], [9.56, 8.05, 1.06], [2.53, 3.25, 8.92], [4.43, 10.89, 9.59], [9.23, 6.9, 9.25], [7.02, 4.28, 2.67]], "Ta": [[6.05, 0.23, 2.94], [10.73, 8.96, 11.09], [2.36, 3.86, 10.81], [8.51, 1.62, 10.12], [1.29, 8.12, 3.9], [0.55, 11.15, 5.36], [10.02, 8.57, 5.76], [4.13, 0.91, 5.18], [5.81, 0.19, 8.5], [7.78, 8.28, 8.76], [8.31, 2.79, 7.01], [10.45, 3.3, 4.66], [5.71, 5.97, 2.69], [11.12, 6.67, 8.73], [8.24, 6.03, 5.96], [0.28, 1.15, 0.4], [3.05, 7.05, 6.76], [4.69, 6.72, 10.14], [8.22, 3.26, 1.61]], "Y": [[0.38, 2.67, 8.44], [10.0, 10.75, 8.09], [4.46, 3.68, 7.86], [6.06, 3.46, 4.67], [2.2, 6.95, 0.98], [5.39, 1.6, 0.03], [2.61, 3.39, 2.92]]}}, "density": {"method": "The volume that VASP's r²SCAN+rVV10 gave after the learned potential's quench.", "known_error": "It was 4% from the measured density (root mean square) in 45 oxide glasses and dense films.", "g_per_cm3": 7.03}, "thermal_conductivity": {"method": "Calculated by the harmonic theory of Allen and Feldman, in r²SCAN+rVV10 without spin, by our plane-wave PAW DFT code. That relaxed the cell's atoms again at its volume, to 0.003 eV/Å, and found its force constants by perturbation theory, at 500 eV and Γ. They were interpolated to 4×4×4 wavevectors, with the long-ranged forces of the Born charges. A mode's diffusivity sums its couplings to the others by the heat flux, and we gave that sum's delta function a Gaussian's standard deviation of 1.1 meV, which is four spacings of the lower half of the modes. The modes have Bose–Einstein statistics, and the structure is frozen at every temperature. Anharmonicity, the long free paths of sound waves, any electrons' heat and a film's interfaces are left out.", "known_error": "It usually reads low, and it failed its check on films. For about 55 bulk oxide glasses at room temperature, it gave a median 0.8 of the measured value, and 0.65 to 1.1 for eight in ten. About a quarter of those were measured as diffusivities, which we multiplied by our own heat capacities. For 19 oxide and nitride films the median was 0.8 too, but that range was 0.5 to 1.6, and it predicted the changes between one laboratory's films no better than assuming none. In–Zn and In–Ga–Zn oxides read 0.45 to 0.75, and no oxide of Hf or Zr could be checked. Other temperatures are nearly unchecked, and the cold values can be much lower still, as Si₃N₄'s was at 100 K.", "cautions": ["Some of these results are doubtful; see the notes after them."], "at_300_k_w_per_m_k": 0.679, "along_x_y_and_z_at_300_k_w_per_m_k": [0.665, 0.678, 0.693], "by_temperature_w_per_m_k": {"100 K": 0.361, "150 K": 0.481, "200 K": 0.568, "250 K": 0.632, "300 K": 0.679, "400 K": 0.738, "500 K": 0.772, "600 K": 0.792}, "notes_on_the_results": {"cautions": ["In this cell, some interpolated modes away from Γ are imaginary, and are left out."]}}, "dielectric_response": {"method": "Perturbation theory in r²SCAN+rVV10 by our DFT code, on a shifted 2×2×2 mesh, with the ions' part from the harmonic modes at Γ. One soft mode can dominate that part in a cell.", "known_error": "These weren't themselves checked against measurements. In 356 oxide cells both constants were a median 2% above those of a method in VASP, whose static constant erred by about 25% against measured oxides. That one was 1.6 to 1.8 times too high for five of nine films with much La or Zr, and only 0.4 to 0.6 of the four highest measured constants, those of Nb₂O₅, SrTa₂O₆, LaLuO₃ and a bismuth borate.", "electronic_dielectric_constant": 4.1, "static_dielectric_constant": 19.0, "mean_born_charges_e": {"La": 4.32, "O": -2.45, "Ta": 5.78, "Y": 4.01}}, "run_times": ["r²SCAN+rVV10 relaxation, perturbation theory with a field and Allen–Feldman sums in our DFT code (99 atoms): 724 s on 16 vCPUs (AMD EPYC)."]}